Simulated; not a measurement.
{"step": "SiCH3* + H* → CH4* + Si*", "face": "tetragonal WSi₂(112)", "about": "Part of a network of reactions for the thermal atomic layer deposition of WSi2 on itself. The slab was cut from the crystal at rev-vdW-DF2's lattice (a = 3.226, c = 7.858 Å), and is 8.4 Å thick, with its lowest 57% of atoms held and Si outermost. In rev-vdW-DF2 it had the lowest surface energy of 19 endings of 9 low-index faces that aren't polar, each in its smallest cell, at chemical potentials midway between those of the film's equilibria with its two neighbouring solids. In rev-vdW-DF2's tests of this slab with Cl, CO and an adatom, a finer k-mesh than the energies' moved an energy of adsorption by up to 0.005 eV (0.3%), a wider cell (where the site was the same) by 0.04 eV (2.4%), and more held layers by 0.09 eV (5.5%), where the percentages are of those energies' mean size. Its outer atoms shift off their symmetric places, in patterns that lie within 0.02 eV a cell of one another. The film is taken to be this form of the crystal, though it may grow in another, or be amorphous.", "method": "Plane-wave PAW DFT in our DFT code. rev-vdW-DF2 made the structures and vibrations, from starts that learned potentials proposed, and r²SCAN+rVV10, optB88-vdW and RPBE are single points on those structures. optB88-vdW is close kin to rev-vdW-DF2, so their agreement shows little, and RPBE has no dispersion, so it binds large fragments too weakly. A star marks what is adsorbed. Each fragment is alone in its cell on a clean face, where a film that grows is crowded and rough. Energies are electronic, with no zero-point energy unless they say so. The slab is W24Si60, with its lowest 48 atoms held, in a cell of 1.24 nm² by 25 Å, with a dipole correction. Its k-mesh is 2×2 shifted for structures and 3×3 for energies, which are extrapolated from a Gaussian smearing of 0.2 eV. Each energy had a search for lower electronic states. rev-vdW-DF2's also tested for a magnet, and the other methods have spin only where it found one. Wavenumbers are with the slab held still, so by the reduced mass the stretch of a bond to one of its atoms is too low, by up to about half where that atom is much the lighter. Reactants and products are each at their lowest found, and apart, from runs that aren't among those timed here. Atoms count as bonded within 1.22 times the sum of their covalent radii plus 0.1 Å, and hollows of different stacking aren't told apart.", "search": "The learned potential PET-MAD began 18 scans and 40 guesses with the bonds half made, and refined the lowest, which it also tried at 24 other places. Another learned potential climbed from 32 copies of the lowest tops. DFT tried 3 of the lowest paths, and a lower one may exist. Moves between sites and conformers are taken to be faster than the step. One calculator jumped between all these structures, which is the likely cause of any warning on its trajectory's energy.", "known_errors": ["Against 15 barriers of small molecules on Ru, Rh, Ir and NiAl, derived from measurements (three are those of functionals that match molecular beams, one of them RPBE), the mean absolute error was 0.41 eV (46% of the mean size) in rev-vdW-DF2, 0.50 (55%) in r²SCAN+rVV10, 0.35 (39%) in optB88-vdW and 0.16 (18%) in RPBE. On average rev-vdW-DF2 put the 7 from the gas 0.56 eV (77%) too low, the 5 splittings on the surface 0.29 eV (31%) too low and the 3 recombinations 0.28 eV (22%) too high. In rev-vdW-DF2, 29 differences between them of over 0.2 eV (0.87 on average) were 58% off, and 86% had the right sign. So rev-vdW-DF2 missed our pass mark (0.2 eV and 25%, with differences under 50% off and 85% right in sign). RPBE met it. Trends between faces are barely tested. No measured case had a halogen, a precursor or a large ligand, or was on Mo or a silicide.", "A random 162 steps were searched again on PET-MAD alone, about three times as hard and from another seed. In rev-vdW-DF2 its top was over 0.1 eV lower (about 14% of a typical barrier) in 24, and that much higher in 11. Only 10 of the lower ones were converged saddles that lead to the products, and those were at most 0.5 eV lower.", "As a test of the program alone, VASP made r²SCAN+rVV10 single points on the same structures for 1099 steps of smaller fragments without spin. Its barriers differed from our DFT code's by a mean 0.004 eV (0.6% of their mean size), and by at most 0.03."], "outcome": "The top is a saddle that was converged on DFT's forces, with a negative curvature along its mode. DFT relaxations from its two sides gave the structures before and after it. Those could stop at 0.05 eV/Å, so either may be a shelf and no true minimum.", "top_above_the_reactants_eV": {"rev-vdW-DF2": 2.25, "r²SCAN+rVV10": 2.53, "optB88-vdW": 2.4, "RPBE": 2.24, "range": "0.29 eV, 12% of their mean size (0.28 eV without RPBE)"}, "reaction_energy_eV": {"rev-vdW-DF2": 0.44, "r²SCAN+rVV10": 0.68, "optB88-vdW": 0.5, "RPBE": 0.32, "range": "0.36 eV, 74% of their mean size (0.24 eV without RPBE)", "signs": "agree"}, "rates": {"about": "By transition-state theory, at kT/h over the highest in free energy of the top and the two sides, with no tunnelling, diffusion or count of equivalent paths. Where two fragments meet, a constant is per site, and is to be multiplied by both coverages. The adsorbate's atoms vibrate harmonically on a rigid slab, with imaginary modes and those under 50 cm⁻¹ raised to that, which understates the entropy of what is loosely bound.", "°C": [200, 300, 400], "forward": {"rev-vdW-DF2_zero_point_change_to_the_top_eV": -0.1, "rev-vdW-DF2_prefactor_over_the_top_at_300_°C_per_s": "1.7e+13", "log10_rate_constant_per_s": {"rev-vdW-DF2": [-9.8, -5.7, -2.8], "r²SCAN+rVV10": [-12.7, -8.1, -4.9], "optB88-vdW": [-11.3, -7.0, -3.9], "RPBE": [-9.7, -5.6, -2.8], "range": [3.0, 2.5, 2.1], "range_without_RPBE": [2.9, 2.4, 2.1]}}, "backward": {"rev-vdW-DF2_zero_point_change_to_the_top_eV": -0.13, "rev-vdW-DF2_prefactor_over_the_top_at_300_°C_per_s": "2.0e+10", "log10_rate_constant_per_s": {"rev-vdW-DF2": [-7.6, -4.5, -2.3], "r²SCAN+rVV10": [-8.0, -4.8, -2.6], "optB88-vdW": [-8.5, -5.3, -3.0], "RPBE": [-8.7, -5.4, -3.1], "range": [1.1, 0.9, 0.8], "range_without_RPBE": [0.9, 0.8, 0.7]}}}, "in_rev-vdW-DF2": {"apart": {"SiCH3*": "Si to 2 Si and 1 W", "H*": "H to 1 Si", "CH4*": "no bond to the slab", "Si*": "Si to 4 Si and 1 W"}, "along_the_path": {"before": {"eV_against_the_top_on_the_structures_mesh": -2.2, "parting_C1–Si5_Å": 1.9, "forming_C1–H6_Å": 3.09, "bonded": "Si to 4 Si and 2 W; H to 1 Si"}, "top": {"eV_against_the_top_on_the_structures_mesh": 0.0, "parting_C1–Si5_Å": 2.33, "forming_C1–H6_Å": 1.42, "bonded": "Si to 4 Si and 2 W; H to 1 Si"}, "after": {"eV_against_the_top_on_the_structures_mesh": -1.82, "parting_C1–Si5_Å": 4.28, "forming_C1–H6_Å": 1.1, "bonded": "Si to 5 Si and 1 W"}}, "at_the_top": {"bonds_to_the_slab_Å": {"Si5–Si(s)": [2.36, 2.46, 2.54, 2.78], "Si5–W(s)": [2.81, 3.05], "H6–Si(s)": [1.81]}, "own_bonds_Å": {"C1–H2": 1.1, "C1–H3": 1.1, "C1–H4": 1.1, "C1–Si5": 2.33}, "bader_charge_e": -0.07, "bader_charges_e": {"C1": -0.3, "H2": 0.04, "H3": 0.05, "H4": 0.04, "Si5": 0.15, "H6": -0.04}, "work_function_eV": {"clean": 4.63, "with_it": 4.29}, "d_band_centre_of_the_bonded_atoms_when_clean_eV": -0.31, "largest_move_of_a_slab_atom_Å": 0.61, "wavenumbers_cm-1": "1387i 78 121 128 139 271 276 391 524 713 1012 1110 1324 1377 1465 2899 2949 3049", "structure_Å": "C1 0.00 0.00 2.59; H2 0.85 -0.69 2.73; H3 -0.85 -0.48 3.11; H4 0.25 0.97 3.03; Si5 0.76 -0.02 0.38; H6 -0.95 0.42 1.62; Si(s) 0.83 -0.21 -1.97; W(s) 0.05 2.20 -1.17; W(s) 3.22 -0.94 -1.17; Si(s) -0.82 -1.80 -0.50; Si(s) 2.51 1.50 -0.44; Si(s) -1.83 0.97 0.14"}}, "run_times": ["a search for a fragment's poses with the learned potential PET-MAD (89 atoms): 221 s on 16 vCPUs (AMD EPYC).", "a search for a step's saddles with the learned potential PET-MAD (90 atoms): 2,129 s on 16 vCPUs (AMD EPYC).", "rev-vdW-DF2 search for a saddle and its ends in our DFT code, with the learned potential PET-MAD choosing the steps, 2 runs (90 atoms): 683 to 917 s each on 16 vCPUs (AMD EPYC).", "rev-vdW-DF2 relaxation of a slab in our DFT code (84 atoms): 26 s on 16 vCPUs (AMD EPYC).", "rev-vdW-DF2 single point on a slab in our DFT code, with a search for lower electronic states, 3 runs (84 to 90 atoms): 16 to 234 s each on 16 vCPUs (AMD EPYC).", "r²SCAN+rVV10 single point on a slab in our DFT code, with a search for lower electronic states, 2 runs (84 to 90 atoms): 82 to 150 s each on 16 vCPUs (AMD EPYC).", "optB88-vdW single point on a slab in our DFT code, with a search for lower electronic states, 2 runs (84 to 90 atoms): 29 to 66 s each on 16 vCPUs (AMD EPYC).", "RPBE single point on a slab in our DFT code, with a search for lower electronic states, 2 runs (84 to 90 atoms): 19 to 36 s each on 16 vCPUs (AMD EPYC).", "searches for saddles and their ends with a learned potential, and not DFT (90 atoms): 23 s on one shared H100.", "rev-vdW-DF2 force constants of an adsorbate by finite differences in our DFT code (90 atoms): 658 s on 16 vCPUs (AMD EPYC)."]}